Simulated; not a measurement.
{"formula": "BaCaSi", "space_group": "Pnma", "property": "spin–orbit splittings at the band edges", "method": {"name": "r²SCAN with spin–orbit coupling", "program": "dft", "known_error": "In our tests on 11 semiconductors with no atom heavier than tellurium, r²SCAN's split-off energies were typically 5% under the measured ones (in Carrier and Wei, arXiv:cond-mat/0403409), while its gaps are usually too narrow, and its spin splittings have had only one test against measurement (Sakano et al., arXiv:1205.3005)."}, "notes": ["The bands, and so the gap, were made self-consistent with spin–orbit coupling, with no atom moved.", "The crystal has an inversion, which with time reversal keeps every level twofold, so no band's spins are split."], "caution": "The crystal's structure or ground state is in some doubt; see the notes after the results.", "values": {"r²SCAN_gap_without_the_coupling_eV": 0.44, "r²SCAN_gap_with_the_coupling_eV": 0.44, "valence_top_at": "Γ", "conduction_bottom_at": "Γ", "valence_spin_splitting_meV": 0, "valence_spin_splitting_coefficient_α_eV_Å": 0, "conduction_spin_splitting_meV": 0, "conduction_spin_splitting_coefficient_α_eV_Å": 0}, "structure": {"cell": {"a": 8.569, "b": 5.076, "c": 9.125}, "sites": [["Ba", "4c", 0.0273, 0.25, 0.1768], ["Ca", "4c", 0.1418, 0.25, 0.5754], ["Si", "4c", 0.2825, 0.25, 0.8927]], "relaxed_in": "r²SCAN", "starting_structure": "a calculated one from the Materials Project"}, "ground_state": {"method": "r²SCAN", "program": "dft", "energy_above_hull_meV_per_atom": 0, "magnetic_order": "none"}, "notes_on_the_results": {"notes": ["Without the coupling, neither edge is a threefold level that lies clear of the other bands, so no split-off energy is given.", "The remaining notes are on the crystal's structure and ground state.", "In r²SCAN, a gap as narrow as this crystal's is often half the real one, or less."]}, "run_times": {"this_property": ["r²SCAN+SOC single point with band energies (12 atoms, 54 k-points, with a search for the band edges): 1.8 min on 16 vCPUs (AMD EPYC)."]}}